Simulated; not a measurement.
{"formula": "Ag2PbCuF8", "space_group": "P-1", "property": "magnetic ground state among collinear orders", "method": {"name": "r²SCAN", "program": "dft", "known_error": "On insulators without a U in our tests, it told rightly whether a magnet has a net moment or is an antiferromagnet in 124 of 135, missed measured ordered moments by 0.4 μB on average, and gave an order to 9 of 22 that really have none. Its competing phases and elements may have used any of our builds. Put on one zero, their energies agreed within 0.13 meV per atom in nine of ten, but about one magnetic run in fifty ended in another state."}, "notes": ["The moments are spins alone, and a site's is that within a sphere whose radius is about 0.4 of its atom's shortest bond.", "A label such as F1 counts that element's sites, in the structure's order.", "The values with spin–orbit coupling rest on a further run, with no atom moved and the spins started along c. All the others leave it out."], "caution": "Some of these results are doubtful; see the notes after them.", "values": {"magnetic_order": "antiferromagnetic", "kind_of_order_is_decided_in_this_method": true, "net_moment_μB_per_formula_unit": 0.0, "site_moments_μB": {"Ag": [0.46, -0.46], "Cu": [0.86, -0.86], "F1": [0.12, -0.12], "F4": [0.09, -0.09]}, "with_spin_orbit": {"sizes_of_spin_moments_μB": {"Ag": 0.46, "Cu": 0.86}}, "without_it_on_the_same_k_points": {"sizes_of_spin_moments_μB": {"Ag": 0.46, "Cu": 0.86}}, "list_of_orders": [{"order": "the ground state's order (spins opposed in all of the Ag–Ag pairs at 3.34 Å, all of the Ag–Cu pairs at 3.68 Å and none at 4.00 Å)", "energy_meV_per_magnetic_atom": -35}, {"order": "spins opposed in none of the Ag–Ag pairs at 3.34 Å, half of the Ag–Cu pairs at 3.68 Å and none at 4.00 Å", "energy_meV_per_magnetic_atom": -25}, {"order": "spins opposed in all of the Ag–Ag pairs at 3.34 Å, half of the Ag–Cu pairs at 3.68 Å and none at 4.00 Å", "energy_meV_per_magnetic_atom": -8.4}, {"order": "parallel spins", "energy_meV_per_magnetic_atom": 0}, {"order": "spins opposed in all of the Ag–Ag pairs at 3.34 Å, half of the Ag–Cu pairs at 3.68 Å and all at 4.00 Å", "energy_meV_per_magnetic_atom": 1.1}, {"order": "Ag opposed to Cu (spins opposed in none of the Ag–Ag pairs at 3.34 Å, all of the Ag–Cu pairs at 3.68 Å and all at 4.00 Å)", "energy_meV_per_magnetic_atom": 11.5}]}, "structure": {"cell": {"a": 4.741, "b": 5.214, "c": 7.189, "alpha": 82.87, "beta": 90.47, "gamma": 87.94}, "sites": [["Ag", "2i", 0.4776, 0.4781, 0.2708], ["Pb", "1a", 0, 0, 0], ["Cu", "1b", 0, 0, 0.5], ["F", "2i", 0.165, 0.7674, 0.3056], ["F", "2i", 0.1597, 0.7892, 0.7218], ["F", "2i", 0.3056, 0.224, 0.4887], ["F", "2i", 0.3958, 0.2735, 0.9658]], "relaxed_in": "r²SCAN", "starting_structure": "a calculated one from the Alexandria database"}, "ground_state": {"method": "r²SCAN", "program": "dft", "energy_above_hull_meV_per_atom": 48}, "notes_on_the_results": {"notes": ["By their coarse meshes of k-points, the list's energies can be several meV off.", "Spins are opposed in all of the Ag–Ag pairs at 3.34 Å and in all of the Ag–Cu pairs at 3.68 Å. The spins form alternating (0 1 −2) layers, 2.8 Å apart. The pairs that F bridges at over 140° are Ag–F–Cu at 4.00 Å (143°), all parallel.", "This is the lowest state found from 30 collinear starts. The list's distances and energies, per Ag or Cu atom, are from rougher runs with fewer k-points, on one structure close to the final one. With the two compared states relaxed and with the full k-points, this state lies 10.8 meV per Ag or Cu atom below the state that parallel spins led to. Some spins of a parallel start turned over by themselves, so there is no relaxed parallel state to compare with. The list leaves out further states, from +24 up. In the list, the states at 0 and +11.5 are metals.", "Without a U, the gap in r²SCAN of a compound with moments on an open d shell can be several times too narrow."]}}